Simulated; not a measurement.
{"formula": "Na3Cr2TiSe6", "space_group": "C2/m", "property": "orbital make-up of the electronic states", "method": {"name": "r²SCAN, with Löwdin's projections of the states", "program": "our DFT code", "known_error": "In our tests on 61 crystals, our DFT code and VASP agreed within 0.05 eV on a centre and 1 point on a share nine times in ten, but another choice of orbitals often changes a share by 10 to 60% of itself, and typically moves a centre by 0.1 eV, or by 0.3 for an early metal's d and 0.7 for a metal's p."}, "notes": ["Our DFT code projects the states on free atoms' orbitals, made orthogonal by Löwdin's method, and our own script averages over energy, so counts and shares are approximate.", "The remaining notes are on the crystal's structure and ground state.", "r²SCAN can choose the wrong magnetic order, or give one to a crystal that really has none."], "caution": "The crystal's structure or ground state is in some doubt; see the notes after the results.", "structure": {"cell": {"a": 6.588, "b": 11.272, "c": 7.142, "beta": 107.65}, "sites": [["Na", "2a", 0, 0, 0], ["Na", "4g", 0, 0.3347, 0], ["Cr", "4h", 0, 0.1674, 0.5], ["Ti", "2d", 0, 0.5, 0.5], ["Se", "4i", 0.2273, 0, 0.7058], ["Se", "8j", 0.2399, 0.3307, 0.7069]], "relaxed_in": "r²SCAN", "starting_structure": "a calculated one from the Alexandria database"}, "values": {"filled_shells": null, "shares_of_the_band_edges_percent": null}, "ground_state": {"method": "r²SCAN", "program": "our DFT code", "energy_above_hull_meV_per_atom": 12, "magnetic_order": "ferromagnetic", "kind_of_order_is_decided_in_this_method": false}, "notes_on_the_results": {"notes": ["A run for this analysis departs from the ground state's: the gap between the same k-points is 0.61 eV in place of 0.17. So one of the two isn't converged, or they are in different states. For that reason its figures, which follow, don't count as the crystal's values. Filled states per atom, of the shells that this analysis covers, with their centre, and in brackets their mean energies around the 10% and the 90% mark: Cr 3d, 4.7 electrons at −2.61 eV (−4.84 to −1.47); Ti 3d, 2.1 electrons at −2.76 eV (−6.90 to −0.30); Se 4p, 4.8 electrons at −3.11 eV (−4.76 to −1.49). Energies are from the valence-band top, and states are counted down to −17 eV. A shell may have gaps between its marks, and a little weight in a distant band can pull either one far out.", "A run for this analysis departs from the ground state's: the gap between the same k-points is 0.61 eV in place of 0.17. So one of the two isn't converged, or they are in different states. For that reason its figures, which follow, don't count as the crystal's values. States within 0.3 eV of the valence-band top: 80% Ti 3d, 10% Se 4p, 6% Cr 3d and 4% in other orbitals. The highest filled state itself is 88% Ti 3d, 5% Se 4p, 2% Cr 3d and 4% in other orbitals. States within 0.3 eV of the conduction-band bottom: 51% Ti 3d, 24% Cr 3d, 18% Se 4p and 7% in other orbitals. The lowest empty state itself is 42% Cr 3d, 30% Ti 3d, 16% Se 4p and 12% in other orbitals. The analysis covers only Cr 3d, Ti 3d and Se 4p, so any other shell, such as the s of Na, Cr and Ti, counts among the other orbitals, however large its part. The other spin's edge lies 0.95 eV below the top and 0.43 eV above the bottom. The top and the bottom have the same spin.", "The remaining notes are on the crystal's structure and ground state.", "The magnetic order is undecided, since the lowest states are too close to rank with confidence.", "The gap depends on the order: in r²SCAN and on the same k-points, another state, with opposed spins and no net moment, has a gap that is 0.08 eV wider.", "Calculated moments can open a gap as narrow as this crystal's in one that is really a metal, as r²SCAN's do in TaSe₂, though a real gap may also be wider."]}, "run_times": {"this_property": ["Our DFT code, r²SCAN single point with density of states, 2 runs (12 atoms, 800-point k-mesh for the density of states, spin-polarised): 2.1 min (180 k-points) and 2.8 min (384 k-points) on 16 vCPUs (Intel Xeon)."]}}